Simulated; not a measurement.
{"formula": "Li2S2", "space_group": "P4_2/mnm", "property": "spin–orbit splittings at the band edges", "method": {"name": "r²SCAN with spin–orbit coupling", "program": "dft", "known_error": "In our tests on 11 semiconductors with no atom heavier than tellurium, r²SCAN's split-off energies were typically 5% under the measured ones (in Carrier and Wei, arXiv:cond-mat/0403409), while its gaps are usually too narrow, and its spin splittings have had only one test against measurement (Sakano et al., arXiv:1205.3005)."}, "notes": ["The bands, and so the gap, were made self-consistent with spin–orbit coupling, with no atom moved.", "The crystal has an inversion, which with time reversal keeps every level twofold, so no band's spins are split.", "Coordinates of k are in the reciprocal axes of the conventional cell.", "The remaining notes are on the crystal's structure and ground state.", "The gap in r²SCAN is typically 20 to 30% too narrow, by our tests."], "structure": {"cell": {"a": 5.055, "c": 6.059}, "sites": [["Li", "4d", 0, 0.5, 0.25], ["S", "4f", 0.1477, 0.1477, 0]], "relaxed_in": "r²SCAN", "starting_structure": "a calculated one from the Open Quantum Materials Database"}, "values": {"r²SCAN_gap_without_the_coupling_eV": 2.03, "r²SCAN_gap_with_the_coupling_eV": 2.03, "valence_top_at": "A", "conduction_bottom_at": "near k = (0.25, 0.25, 0)", "valence_spin_splitting_meV": 0, "valence_spin_splitting_coefficient_α_eV_Å": 0, "conduction_spin_splitting_meV": 0, "conduction_spin_splitting_coefficient_α_eV_Å": 0}, "ground_state": {"method": "r²SCAN", "program": "dft", "energy_above_hull_meV_per_atom": 50, "magnetic_order": "none"}, "notes_on_the_results": {"notes": ["Without the coupling, neither edge is a threefold level that lies clear of the other bands, so no split-off energy is given."]}, "run_times": {"this_property": ["r²SCAN+SOC single point with band energies (8 atoms, 64 k-points, with a search for the band edges over many further k-points): 5 s on 16 vCPUs (Intel Xeon)."]}}